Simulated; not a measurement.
{"formula": "KHC5O4S2", "space_group": "P2_1/c", "property": "electric field gradients and quadrupole couplings", "method": {"name": "r²SCAN+rVV10", "program": "dft", "known_error": "In our tests on 74 crystals, 83 quadrupole couplings of various elements lay typically 10% from the measured ones, and within 25% four times in five, though small ones can be far off."}, "notes": ["The gradients are for atoms at rest. Vzz is the tensor's principal value of largest size. A coupling is the size of eQVzz/h, for the isotope's tabulated quadrupole moment Q (Stone, IAEA, INDC(NDS)-0833, 2021). A site's number counts its element's sites in the structure's order.", "Our tests had no ²H. Where water or a CH₃, NH₃ or NH₄ group turns, a measured coupling is an average, and can be far smaller."], "caution": "Some of these results are doubtful; see the notes after them.", "values": {"sites": {"K": {"Vzz_1e21_V_per_m2": 1.98, "asymmetry": 0.06, "Vzz_axis": "at 90° to its shortest bond (to O)", "isotope": "39K", "quadrupole_coupling_size_MHz": 2.89, "highest_NQR_line_MHz": 1.45}, "H": {"Vzz_1e21_V_per_m2": 0.91, "asymmetry": 0.47, "isotope": "2H", "quadrupole_coupling_size_MHz": 0.063, "highest_NQR_line_MHz": 0.054}, "C1": {"Vzz_1e21_V_per_m2": 3.25, "asymmetry": 0.16}, "C2": {"Vzz_1e21_V_per_m2": 3.19, "asymmetry": 0.54}, "C3": {"Vzz_1e21_V_per_m2": -1.96, "asymmetry": 0.11}, "C4": {"Vzz_1e21_V_per_m2": -1.73, "asymmetry": 0.34}, "C5": {"Vzz_1e21_V_per_m2": 2.43, "asymmetry": 0.27}, "O1": {"Vzz_1e21_V_per_m2": -13.3, "asymmetry": 0.45, "isotope": "17O", "quadrupole_coupling_size_MHz": 8.23, "highest_NQR_line_MHz": 2.38}, "O2": {"Vzz_1e21_V_per_m2": -14.0, "asymmetry": 0.27, "isotope": "17O", "quadrupole_coupling_size_MHz": 8.69, "highest_NQR_line_MHz": 2.57}, "O3": {"Vzz_1e21_V_per_m2": 10.2, "asymmetry": 0.96, "isotope": "17O", "quadrupole_coupling_size_MHz": 6.34, "highest_NQR_line_MHz": 1.69}, "O4": {"Vzz_1e21_V_per_m2": 11.5, "asymmetry": 0.2, "isotope": "17O", "quadrupole_coupling_size_MHz": 7.14, "highest_NQR_line_MHz": 2.12}, "S1": {"Vzz_1e21_V_per_m2": -20.2, "asymmetry": 0.99, "isotope": "33S", "quadrupole_coupling_size_MHz": 33.8, "highest_NQR_line_MHz": 19.5}, "S2": {"Vzz_1e21_V_per_m2": -20.9, "asymmetry": 0.96, "isotope": "33S", "quadrupole_coupling_size_MHz": 35.1, "highest_NQR_line_MHz": 20.1}}}, "structure": {"cell": {"a": 8.82, "b": 3.884, "c": 23.559, "beta": 109.11}, "sites": [["K", "4e", 0.0815, 0.0369, 0.1837], ["H", "4e", 0.4664, 0.7475, 0.7952], ["C", "4e", 0.2657, 0.5458, 0.8183], ["C", "4e", 0.3433, 0.0276, 0.6468], ["C", "4e", 0.3905, 0.1014, 0.372], ["C", "4e", 0.4474, 0.609, 0.1137], ["C", "4e", 0.4941, 0.0804, 0.9739], ["O", "4e", 0.1235, 0.0342, 0.3113], ["O", "4e", 0.1996, 0.5477, 0.1285], ["O", "4e", 0.3074, 0.7412, 0.7827], ["O", "4e", 0.4042, 0.2259, 0.6931], ["S", "4e", 0.3091, 0.2027, 0.9218], ["S", "4e", 0.3378, 0.6848, 0.5472]], "relaxed_in": "r²SCAN+rVV10", "starting_structure": "a calculated one from the Materials Cloud three-dimensional crystals database, as copied in the data set Massive Atomic Diversity"}, "ground_state": {"method": "r²SCAN+rVV10", "program": "dft", "energy_above_hull_meV_per_atom": 195, "magnetic_order": "none"}, "notes_on_the_results": {"notes": ["Among the atoms of K, Vzz lies along 2 different directions.", "Where the asymmetry is near 1, Vzz's sign and axis say little.", "The remaining notes are on the crystal's structure and ground state.", "At its size, the gap in r²SCAN+rVV10 is typically 20 to 40% too narrow, by our tests, and can be under half the real one."]}, "run_times": {"this_property": ["r²SCAN+rVV10 single point with electric field gradients (52 atoms, 64 k-points): 23 s on 16 vCPUs (AMD EPYC)."]}}